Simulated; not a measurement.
{"material": "amorphous Fe₈₂Si₈P₅Zr₅", "nominal_atomic_percent": {"Fe": 82.0, "P": 5.0, "Si": 8.0, "Zr": 5.0}, "how_its_cells_were_made": "The learned potential PET-OMat-S 1.0 cooled 4 melts of about 100 atoms (starting temperature 1600 to 1800 K) at 17 to 20 K/ps, with its pressure corrected to DFT's, to 45% of their starting temperature, and then to 300 K in a few ps. VASP, in r²SCAN at one k-point, with collinear spin from a ferromagnetic start, then relaxed each glass's atoms and volume at 0 K. So fast a quench leaves more disorder than a real glass has, and the composition may really crystallise or unmix.", "cell": "Number 2 of 4. One cell's values scatter about the glass's.", "atoms_in_the_cell": {"Fe": 83, "P": 6, "Si": 8, "Zr": 5}, "structure": {"method": "A learned potential's quench, relaxed in r²SCAN by VASP.", "cubic_cell_side_angstrom": 10.834, "positions_angstrom": {"Fe": [[8.47, 7.83, 0.43], [1.7, 2.39, 10.15], [9.33, 5.35, 0.73], [1.7, 8.97, 0.51], [9.29, 8.86, 8.95], [10.64, 3.57, 5.98], [5.72, 3.72, 10.03], [3.55, 2.97, 3.95], [3.15, 4.28, 10.45], [7.42, 0.1, 7.79], [6.83, 10.79, 2.18], [1.29, 0.69, 7.87], [9.82, 9.86, 4.38], [6.31, 1.59, 0.48], [3.08, 0.12, 9.36], [6.85, 7.44, 6.0], [2.26, 6.51, 0.49], [7.16, 2.22, 2.8], [9.23, 7.51, 4.79], [6.44, 8.51, 1.51], [7.43, 10.14, 10.33], [3.63, 0.75, 6.68], [4.17, 5.27, 4.35], [10.67, 9.44, 6.89], [0.32, 10.36, 2.27], [1.95, 4.48, 5.19], [0.34, 6.15, 6.12], [0.55, 0.44, 10.48], [1.78, 2.14, 5.92], [2.26, 6.42, 8.82], [0.72, 4.4, 1.3], [0.95, 9.34, 9.16], [5.29, 1.02, 4.36], [5.56, 1.22, 8.97], [0.59, 1.78, 1.62], [5.73, 9.82, 6.21], [2.5, 5.17, 2.63], [4.59, 7.67, 5.05], [4.59, 6.17, 10.54], [10.17, 5.2, 8.18], [7.07, 9.06, 4.05], [9.57, 3.09, 2.24], [4.96, 10.37, 0.2], [8.75, 9.33, 2.22], [2.7, 2.85, 1.67], [10.26, 5.07, 3.83], [6.95, 5.85, 0.43], [5.01, 6.9, 2.68], [7.88, 1.95, 9.51], [7.91, 6.92, 2.75], [8.18, 4.27, 9.21], [4.86, 9.75, 2.95], [6.46, 5.94, 8.57], [9.03, 7.2, 7.22], [3.37, 8.45, 9.65], [10.79, 1.34, 4.17], [9.68, 0.37, 8.83], [2.19, 6.66, 4.45], [0.02, 7.08, 10.36], [7.72, 0.68, 5.09], [7.83, 4.57, 2.9], [4.61, 1.25, 2.15], [4.08, 3.42, 6.26], [5.51, 5.5, 6.33], [1.3, 10.57, 5.29], [6.25, 3.35, 4.84], [1.84, 4.08, 7.7], [7.11, 8.51, 8.15], [8.88, 0.98, 0.75], [2.39, 0.93, 3.45], [10.01, 2.95, 10.61], [8.37, 9.41, 6.26], [4.75, 7.43, 7.81], [6.22, 3.6, 7.71], [10.5, 2.73, 8.29], [3.56, 2.51, 8.44], [2.6, 0.33, 1.02], [1.03, 3.25, 3.51], [8.26, 2.41, 7.04], [10.04, 0.91, 6.39], [4.2, 4.94, 8.37], [8.87, 2.81, 4.56], [5.89, 8.05, 10.1]], "P": [[4.07, 2.03, 10.76], [8.99, 0.74, 3.01], [0.34, 7.48, 8.05], [6.38, 5.79, 4.2], [3.72, 10.14, 4.93], [0.61, 8.25, 4.88]], "Si": [[10.12, 9.44, 0.27], [4.07, 8.24, 1.02], [8.53, 6.58, 9.42], [7.73, 3.45, 0.68], [5.93, 1.59, 6.54], [0.84, 4.68, 9.87], [5.08, 9.77, 8.57], [3.14, 6.0, 6.54]], "Zr": [[5.18, 4.06, 1.87], [2.45, 8.83, 3.11], [8.28, 5.03, 6.03], [2.58, 8.76, 6.88], [10.72, 7.36, 2.27]]}}, "density": {"method": "The volume that VASP's r²SCAN gave after the learned potential's quench.", "known_error": "Against 31 measured amorphous metals it was 3% high on average, and its root-mean-square error in a change was 9%.", "g_per_cm3": 7.18}}